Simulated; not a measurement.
{"reaction": "HfF4 → HfF3 + F", "what": "Loss of F from hafnium tetrafluoride as a radical, in the gas", "about": "Each species is calculated as one uncharged molecule in vacuum, in its lowest form found, whatever its form in a real solid, liquid or vapour. Molecules are chosen to fill series, and some have never been made.", "series": ["Loss of F from MF4 as a radical, in the gas", "Loss of X from HfF3X as a radical, in the gas", "Loss of X from HfX4 as a radical, in the gas", "Loss of F from HfF3Z as a radical, in the gas", "Loss of F from HfFZ3 as a radical, in the gas", "Loss of F from HfFₙ(OH)₄₋ₙ as a radical, in the gas", "Loss of F from HfFₙCl₄₋ₙ as a radical, in the gas", "Loss of F from HfFₙCp₄₋ₙ as a radical, in the gas", "Loss of F from HfFₙ as a radical, in the gas"], "method": {"program": "The DFT code, in Gaussian basis sets, with all electrons and scalar relativity (X2C).", "structures": "Shapes, conformers and spins were searched with the learned potential OrbMol-v2. The lowest few of each spin were then relaxed in PBE0-D3(BJ), which also gave the harmonic vibrations. That used x2c-TZVPPall on C and H, and the energies' basis on other atoms.", "energies": "Single points on those structures, each with a search for lower electronic states, in x2c-TZVPPall (quadruple zeta from K on) with added diffuse functions, and with no counterpoise correction. Open shells are unrestricted, and so is a singlet where that lowers it. Each species has the spin that is lowest in ωB97M-V, which is the main method. ωB97M(2) is a double hybrid. Its second-order term can fail badly for a partly filled d shell, above all in the first row.", "CCSD(T)": "On restricted Hartree–Fock orbitals, in x2c-TZVPPall, plus MP2's change on going to x2c-QZVPPall with added diffuse functions. Hf to Hg instead have cc-pwCVTZ-PP and cc-pwCVQZ-PP, with core potentials. The valence is correlated, with any shells just under it, and the rest is frozen. It isn't extrapolated to a complete basis.", "thermal_terms": "An ideal gas at 1 bar, of rigid rotors with PBE0-D3(BJ)'s unscaled harmonic vibrations. The entropy of modes under about 100 cm⁻¹ is damped by Grimme's formula. Only one conformer counts, so entropies and free energies of floppy molecules are rough. All the methods share these terms, and the spin–orbit shift.", "charges_and_bond_orders": "Intrinsic charges and spin populations come from the DFT code's own form of intrinsic atomic orbitals, and bond orders are Wiberg–Mayer indices in similar orbitals.", "spin_orbit_coupling": "Its shift is that of self-consistent two-component PBE0, in a triple-zeta basis with spin–orbit core potentials on heavy atoms. A light degenerate radical has its first-order lowering instead, and a free F, Cl or Br atom has its hydride's shift plus that lowering (an atom's from the DFT code's built-in PBE atom)."}, "check_against_measurements": "This reaction counts as unchecked, as the check had too few cases like it. On 30 measured transition metals' bond enthalpies (nearly all to F, Cl or methyl, and none of them to Zr or Hf), ωB97M-V is off by a mean of 18 kJ/mol (4.8%), and passes the marks that were set beforehand.", "check_of_the_search": "Of 139 random reactions that were searched again, with 2.5 times the effort and other random starts, 0 of 263 species and 2 of 32 saddles came out over 4 kJ/mol lower. The largest fall in a barrier was 41 kJ/mol (13%). The reaction enthalpies moved by a mean of 0.1 kJ/mol (0.04%). That leaves out 1 whose repeat hadn't ended.", "products_less_reactants": {"enthalpy_at_298_K_kJ_per_mol": {"ωB97M-V": 665.3, "PBE0-D3(BJ)": 648.9, "r²SCAN-D4": 662.4, "ωB97M(2)": 660.6, "CCSD(T)": 674.3}, "agreement": "The 5 values agree on its sign. They span 25 kJ/mol, or 4% of ωB97M-V's.", "its_parts_kJ_per_mol": {"ωB97M-V electronic energy": 670.5, "spin–orbit shift": -1.9, "PBE0-D3(BJ) zero-point energy": -7.0, "heating to 298 K": 3.7}, "PBE0-D3(BJ)_entropy_at_298_K_J_per_mol_K": 149, "ωB97M-V_Gibbs_energy_at_1_bar_kJ_per_mol": {"298 K": 621, "500 K": 591, "700 K": 562}, "D3(BJ)_dispersion's_part_of_PBE0's_value_kJ_per_mol": 1.7}, "the_broken_bond_in_PBE0-D3(BJ)": {"ligand": "F", "distances_Å": {"Hf–F": 1.887}, "bond_order": 0.84, "relaxed_force_constant_N_per_m": 435, "ligand's_intrinsic_charge_e": -0.5, "ligand's_Bader_charge_e": -0.7, "electronic_energy_to_part_the_unrelaxed_fragments_kJ_per_mol": 673, "their_relaxation_afterwards_kJ_per_mol": {"the rest": -20, "the ligand": 0}}, "ceilings_on_the_rate": {"method": "A rough ceiling, as no path was searched: the equilibrium constant, times the rate at which the two products would rejoin if every collision of hard spheres 5 Å across did so, and at most kT/h. A barrier to rejoining, a change of spin or the need to line up makes the real rate lower, perhaps by powers of ten. It's the forward rate alone, in the high-pressure limit, so a small molecule at a reactor's pressure can be far slower, and a surface far faster. The rates aren't checked against measurements, and an error of 10 kJ/mol changes one 8-fold at 300 °C. The methods share their entropies, whose error can be tenfold too, and isn't in the spread.", "200 °C": {"log10_of_the_rate_per_s": {"ωB97M-V": -55.8, "PBE0-D3(BJ)": -53.9, "r²SCAN-D4": -55.4, "ωB97M(2)": -55.2, "CCSD(T)": -56.7}, "spread_across_methods_in_powers_of_ten": 2.8, "in_ωB97M-V": {"set_by": "the products' parting", "ΔH_kJ_per_mol": 666, "log10_of_the_prefactor_of_exp(−ΔH/RT)_per_s": 17.7}}, "300 °C": {"log10_of_the_rate_per_s": {"ωB97M-V": -43.0, "PBE0-D3(BJ)": -41.5, "r²SCAN-D4": -42.7, "ωB97M(2)": -42.6, "CCSD(T)": -43.8}, "spread_across_methods_in_powers_of_ten": 2.3, "in_ωB97M-V": {"set_by": "the products' parting", "ΔH_kJ_per_mol": 666, "log10_of_the_prefactor_of_exp(−ΔH/RT)_per_s": 17.7}}, "400 °C": {"log10_of_the_rate_per_s": {"ωB97M-V": -34.1, "PBE0-D3(BJ)": -32.8, "r²SCAN-D4": -33.8, "ωB97M(2)": -33.7, "CCSD(T)": -34.7}, "spread_across_methods_in_powers_of_ten": 2.0, "in_ωB97M-V": {"set_by": "the products' parting", "ΔH_kJ_per_mol": 666, "log10_of_the_prefactor_of_exp(−ΔH/RT)_per_s": 17.6}}}, "species": [{"species": "HfF4", "name": "hafnium tetrafluoride", "formula": "F4Hf", "spin": "singlet", "starts_relaxed": {"by the learned potential": 16, "by DFT, until clearly higher": 3}, "in_PBE0-D3(BJ)": {"bonds_to_the_centre": [{"ligand": "F", "count": 4, "distances_Å": {"Hf–F": 1.887}, "bond_order": 0.84, "relaxed_force_constant_N_per_m": 435, "ligand's_intrinsic_charge_e": -0.5}], "angles_degrees": {"F–Hf–F": [109, 110]}, "centre's_charge_e": {"intrinsic": 1.99, "Bader": 2.82}, "dipole_moment_D": 0.0, "highest_filled_level_eV": -12.18, "orbital_gap_eV": 11.22, "zero_point_energy_kJ_per_mol": 21.0, "entropy_at_298_K_J_per_mol_K": 327, "strongest_harmonic_infrared_bands_[cm⁻¹,km/mol]": [[166, 71], [661, 463]], "atoms_Å": "Hf 0.000 0.000 0.000; F 1.370 -1.040 -0.776; F 0.581 1.788 0.159; F -0.416 -0.680 1.710; F -1.536 -0.066 -1.095"}}, {"species": "HfF3", "name": "hafnium trifluoride", "formula": "F3Hf", "spin": "doublet", "⟨S²⟩_in_ωB97M-V": 0.751, "starts_relaxed": {"by the learned potential": 16, "by DFT, until clearly higher": 5}, "in_PBE0-D3(BJ)": {"bonds_to_the_centre": [{"ligand": "F", "count": 3, "distances_Å": {"Hf–F": 1.89}, "bond_order": 0.85, "relaxed_force_constant_N_per_m": 423, "ligand's_intrinsic_charge_e": -0.5}], "angles_degrees": {"F–Hf–F": [120]}, "centre's_charge_e": {"intrinsic": 1.5, "Bader": 2.2}, "centre's_intrinsic_spin_population": 1.03, "dipole_moment_D": 0.0, "highest_filled_level_eV": -6.08, "orbital_gap_eV": 3.48, "zero_point_energy_kJ_per_mol": 14.0, "entropy_at_298_K_J_per_mol_K": 318, "strongest_harmonic_infrared_bands_[cm⁻¹,km/mol]": [[154, 16], [656, 308]], "atoms_Å": "Hf 0.000 0.000 0.000; F 0.913 -1.106 -1.232; F 0.021 1.878 -0.219; F -0.929 -0.771 1.455"}}, {"species": "F", "name": "fluorine atom", "formula": "F", "smiles": "[F]", "spin": "doublet", "⟨S²⟩_in_ωB97M-V": 0.752}], "run_times": ["search over shapes, conformers and spins, with the learned potential OrbMol-v2, 2 runs (4 to 5 atoms): 16 to 19 s each on 4 vCPUs (AMD EPYC).", "PBE0-D3(BJ) relaxations and vibrations, in the DFT code, 3 runs (1 to 5 atoms): 4 to 378 s each on 4 vCPUs (AMD EPYC).", "single points in four functionals, with PBE0's charges and bond orders, in the DFT code, 3 runs (1 to 5 atoms): 3 to 51 s each on 4 vCPUs (AMD EPYC).", "PBE0 single points without and with spin–orbit coupling, in the DFT code, 3 runs (2 to 5 atoms): 3 to 26 s each on 4 vCPUs (AMD EPYC).", "CCSD(T) in a triple-zeta basis, and MP2 in a quadruple-zeta one, in the DFT code, 2 runs (4 to 5 atoms): 28 to 74 s each on 8 vCPUs (AMD EPYC).", "CCSD(T) in a triple-zeta basis, and MP2 in a quadruple-zeta one, in the DFT code (1 atoms): 4 s on 4 vCPUs (AMD EPYC).", "PBE0-D3(BJ) single points of the two unrelaxed fragments, in the DFT code (4 atoms): 7 s on 4 vCPUs (AMD EPYC)."]}